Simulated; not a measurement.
{"series": "Permittivity and gap: anatase TiO₂ with n times 3 Sc for Ti and 1 interstitial Sc, in the lowest arrangement found, stress-free", "what_changes": "the share", "about": "These values are gathered from the members' own records, and the series may have further members that aren't given here. A pair of members is compared in the methods that have both. The methods disagree on it if two put it in opposite orders, each by more than any stated margin, and it's otherwise too close to tell if one is within that margin. Signs are counted likewise. A percentage is null where the mean size is within the margin. Agreement between methods doesn't show that they're right.", "quantities": [{"quantity": "1000 over the mean static permittivity", "methods_and_checks": [{"for": ["n = 0"], "about": "DFT in VASP at 0 K, in small ordered cells, from structures that the learned potential PET-MAD proposed. Each functional has its own relaxations. A ferroelectric cell's permittivity is that of one frozen domain. So a dopant or strain that makes it more polar can lower it here, and yet raise it at room temperature, by bringing the Curie point nearer. No such permittivity has a check against measurements. Of the checks against measurements that bear on such cells, r²SCAN+rVV10 passed 1 and missed 2, as the members' records say."}, {"for": ["n = 1 in 16 formula units, Ti₁₃Sc₄O₃₂", "n = 1 in 12 formula units, Ti₉Sc₄O₂₄"], "about": "DFT in VASP at 0 K, in small ordered cells, from structures that the learned potential PET-MAD proposed. Each functional has its own relaxations. A ferroelectric cell's permittivity is that of one frozen domain. So a dopant or strain that makes it more polar can lower it here, and yet raise it at room temperature, by bringing the Curie point nearer. No such permittivity has a check against measurements. Of the checks against measurements that bear on such cells, r²SCAN+rVV10 passed 1 and missed 3, as the members' records say. It missed the check of changes with doping and alloying. A doped cell is one arrangement in one shape of cell, either of which can decide the sign of a change."}], "members": [{"member": "n = 0", "r²SCAN+rVV10": 21.0, "PBEsol": 19.3}, {"member": "n = 1 in 16 formula units, Ti₁₃Sc₄O₃₂", "note": "By formal charges, its ions' shifts give a polarisation in µC/cm² of 5.4 in r²SCAN+rVV10, 5.8 in PBEsol and 5.4 in the LDA. Its own record lists a doubt.", "r²SCAN+rVV10": 16.4, "PBEsol": 18.2}, {"member": "n = 1 in 12 formula units, Ti₉Sc₄O₂₄", "note": "By formal charges, its ions' shifts give a polarisation in µC/cm² of 5.8 in r²SCAN+rVV10, 6.6 in PBEsol and 5.3 in the LDA. Its own record lists a doubt.", "r²SCAN+rVV10": 23.1, "PBEsol": 25.9}], "agreement": {"margin": 0.4, "all methods": {"on_each_member's_sign": {"agree": 3, "disagree": 0}, "on_each_pair's_order": {"agree": 1, "disagree": 2}}, "PBEsol against r²SCAN+rVV10": {"on_each_member's_sign": {"agree": 3, "disagree": 0}, "on_each_pair's_order": {"agree": 3, "disagree": 0}, "mean_difference": 0.967, "mean_absolute_difference_as_percent_of_the_mean_size": 10.4, "mean_absolute_difference_in_changes_between_members_as_percent_of_their_mean_size": 67.2}}}, {"quantity": "the permittivity between fields of ±1 MV/cm along the most polarisable axis", "methods_and_checks": [{"for": ["n = 0"], "about": "DFT in VASP at 0 K, in small ordered cells, from structures that the learned potential PET-MAD proposed. Each functional has its own relaxations. Of the checks against measurements that bear on such cells, r²SCAN+rVV10 passed none and missed 1, as the members' records say."}, {"for": ["n = 1 in 16 formula units, Ti₁₃Sc₄O₃₂", "n = 1 in 12 formula units, Ti₉Sc₄O₂₄"], "about": "DFT in VASP at 0 K, in small ordered cells, from structures that the learned potential PET-MAD proposed. Each functional has its own relaxations. Of the checks against measurements that bear on such cells, r²SCAN+rVV10 passed none and missed 1, as the members' records say. A doped cell is one arrangement in one shape of cell, either of which can decide the sign of a change."}], "members": [{"member": "n = 0", "r²SCAN+rVV10": 57.3, "PBEsol": 62.6}, {"member": "n = 1 in 16 formula units, Ti₁₃Sc₄O₃₂", "note": "The field switches it in r²SCAN+rVV10 and PBEsol. Its own record lists a doubt.", "r²SCAN+rVV10": 83.7, "PBEsol": 91.2}, {"member": "n = 1 in 12 formula units, Ti₉Sc₄O₂₄", "note": "The field switches it in r²SCAN+rVV10 and PBEsol. Its own record lists a doubt.", "r²SCAN+rVV10": 95.7, "PBEsol": 108.0}], "agreement": {"margin": 2.4, "all methods": {"on_each_member's_sign": {"agree": 3, "disagree": 0}, "on_each_pair's_order": {"agree": 3, "disagree": 0}}, "PBEsol against r²SCAN+rVV10": {"on_each_member's_sign": {"agree": 3, "disagree": 0}, "on_each_pair's_order": {"agree": 3, "disagree": 0}, "mean_difference": 8.37, "mean_absolute_difference_as_percent_of_the_mean_size": 10.6, "mean_absolute_difference_in_changes_between_members_as_percent_of_their_mean_size": 18.2}}}, {"quantity": "the gap, in eV", "methods_and_checks": [{"for": ["n = 0"], "about": "DFT in VASP at 0 K, in small ordered cells, from structures that the learned potential PET-MAD proposed. Each functional has its own relaxations, but for the hybrids and any G₀W₀, which are on the r²SCAN+rVV10 structures. Of the checks against measurements that bear on such cells, HSE06 passed 1 and missed none, as the members' records say."}, {"for": ["n = 1 in 16 formula units, Ti₁₃Sc₄O₃₂", "n = 1 in 12 formula units, Ti₉Sc₄O₂₄"], "about": "DFT in VASP at 0 K, in small ordered cells, from structures that the learned potential PET-MAD proposed. Each functional has its own relaxations, but for the hybrids and any G₀W₀, which are on the r²SCAN+rVV10 structures. Of the checks against measurements that bear on such cells, HSE06 passed 1 and missed none, as the members' records say. A doped cell is one arrangement in one shape of cell, either of which can decide the sign of a change."}], "members": [{"member": "n = 0", "r²SCAN+rVV10": 2.55, "PBEsol": 2.14, "HSE06": 3.69, "dielectric-dependent hybrid": 3.5, "G₀W₀": 3.91}, {"member": "n = 1 in 16 formula units, Ti₁₃Sc₄O₃₂", "note": "Its own record lists a doubt.", "r²SCAN+rVV10": 2.55, "PBEsol": 2.17, "HSE06": 3.7, "dielectric-dependent hybrid": 3.7}, {"member": "n = 1 in 12 formula units, Ti₉Sc₄O₂₄", "note": "Its own record lists a doubt.", "r²SCAN+rVV10": 2.88, "PBEsol": 2.51, "HSE06": 4.09, "dielectric-dependent hybrid": 4.15}], "agreement": {"margin": 0.02, "all methods": {"on_each_member's_sign": {"agree": 3, "disagree": 0}, "on_each_pair's_order": {"agree": 2, "disagree": 0, "too_close_to_tell": 1}}, "PBEsol against r²SCAN+rVV10": {"on_each_member's_sign": {"agree": 3, "disagree": 0}, "on_each_pair's_order": {"agree": 2, "disagree": 0, "too_close_to_tell": 1}, "mean_difference": -0.387, "mean_absolute_difference_as_percent_of_the_mean_size": 14.5, "mean_absolute_difference_in_changes_between_members_as_percent_of_their_mean_size": 12.1}, "HSE06 against r²SCAN+rVV10": {"on_each_member's_sign": {"agree": 3, "disagree": 0}, "on_each_pair's_order": {"agree": 2, "disagree": 0, "too_close_to_tell": 1}, "mean_difference": 1.17, "mean_absolute_difference_as_percent_of_the_mean_size": 43.9, "mean_absolute_difference_in_changes_between_members_as_percent_of_their_mean_size": 21.2}, "dielectric-dependent hybrid against r²SCAN+rVV10": {"on_each_member's_sign": {"agree": 3, "disagree": 0}, "on_each_pair's_order": {"agree": 2, "disagree": 0, "too_close_to_tell": 1}, "mean_difference": 1.12, "mean_absolute_difference_as_percent_of_the_mean_size": 42.2, "mean_absolute_difference_in_changes_between_members_as_percent_of_their_mean_size": 97.0}}}]}